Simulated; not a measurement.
{"formula": "Ag6Ga5Al", "space_group": "C2/m", "property": "electric field gradients and quadrupole couplings", "method": {"name": "r²SCAN", "program": "dft", "known_error": "In our tests on 74 crystals, 83 quadrupole couplings of various elements lay typically 10% from the measured ones, and within 25% four times in five, though small ones can be far off."}, "notes": ["The gradients are for atoms at rest. Vzz is the tensor's principal value of largest size. A coupling is the size of eQVzz/h, for the isotope's tabulated quadrupole moment Q (Stone, IAEA, INDC(NDS)-0833, 2021). A site's number counts its element's sites in the structure's order."], "caution": "Some of these results are doubtful; see the notes after them.", "values": {"sites": {"Ag1": {"Vzz_1e21_V_per_m2": 1.74, "asymmetry": 1.0}, "Ag2": {"Vzz_1e21_V_per_m2": 2.29, "asymmetry": 0.68}, "Ga1": {"Vzz_1e21_V_per_m2": -4.35, "asymmetry": 0.78, "isotope": "69Ga", "quadrupole_coupling_size_MHz": 18.0, "highest_NQR_line_MHz": 9.85}, "Ga2": {"Vzz_1e21_V_per_m2": -4.4, "asymmetry": 0.2, "isotope": "69Ga", "quadrupole_coupling_size_MHz": 18.2, "highest_NQR_line_MHz": 9.17}, "Ga3": {"Vzz_1e21_V_per_m2": 4.56, "asymmetry": 0.99, "isotope": "69Ga", "quadrupole_coupling_size_MHz": 18.8, "highest_NQR_line_MHz": 10.9}, "Al": {"Vzz_1e21_V_per_m2": -1.93, "asymmetry": 0.34, "Vzz_axis": "at 33° to its shortest bond (to Ag)", "isotope": "27Al", "quadrupole_coupling_size_MHz": 6.83, "highest_NQR_line_MHz": 2.0}}}, "structure": {"cell": {"a": 9.146, "b": 8.673, "c": 5.254, "beta": 102.35}, "sites": [["Ag", "4i", 0.2529, 0, 0.7414], ["Ag", "8j", 0.2467, 0.3344, 0.752], ["Ga", "2a", 0, 0, 0], ["Ga", "4g", 0, 0.3327, 0], ["Ga", "4h", 0, 0.1666, 0.5], ["Al", "2d", 0, 0.5, 0.5]], "relaxed_in": "r²SCAN", "starting_structure": "a calculated one from the Alexandria database"}, "ground_state": {"method": "r²SCAN", "program": "dft", "energy_above_hull_meV_per_atom": 69, "magnetic_order": "none"}, "notes_on_the_results": {"notes": ["By Löwdin's projections, Al's p orbital along the axis of Vzz holds 0.95 electrons, and the two across it 0.67 each on average. These counts move charge from anions to cations, so they compare only between sites with like neighbours, and to about 0.03 electron. In our tests such counts followed large changes of a gradient, but not always those of about 10%.", "At Ag1, Ag2, Ga1, Ga2 and Ga3, a coarser mesh of k-points may change the gradient by up to a quarter, or by 0.04 × 10²¹ V/m² where it is small.", "Where the asymmetry is near 1, Vzz's sign and axis say little."]}, "run_times": {"this_property": ["r²SCAN single point with electric field gradients, 2 runs (12 atoms): 9 s (480 k-points) and 22 s (1,008 k-points) on 16 vCPUs.", "r²SCAN single point (12 atoms, 432 k-points): 32 s on 16 vCPUs (Intel Xeon).", "Together these used 17 vCPU-minutes."]}}